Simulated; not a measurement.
{"formula": "TaNiRhIr", "space_group": "Pmmm", "property": "orbital make-up of the electronic states", "method": {"name": "r²SCAN, with Löwdin's projections of the states", "program": "our DFT code", "known_error": "In our tests on 61 crystals, our DFT code and VASP agreed within 0.05 eV on a centre and 1 point on a share nine times in ten, but another choice of orbitals often changes a share by 10 to 60% of itself, and typically moves a centre by 0.1 eV, or by 0.3 for an early metal's d and 0.7 for a metal's p."}, "notes": ["Our DFT code projects the states on free atoms' orbitals, made orthogonal by Löwdin's method, and our own script averages over energy, so counts and shares are approximate.", "A shell's centre is the mean energy of the middle 80% of its filled states, over all its element's atoms, and its marks are the means around their 10% and 90% points. Its count includes its share of the bonds, so a formally empty shell has one too.", "Energies are from the Fermi level, and states are counted down to −12 eV, or −17 for Ta 5d. A shell may have gaps between its marks, so its centre is a mean and needn't be a level. Weight in a distant band can pull a mark far out, and the centre too.", "Densities of states are of both spins, and are converged to about 5%, except beside narrow peaks and in dips. Those at the Fermi level are averaged over about 0.1 eV, so beside a steep edge they take in its tail.", "The rest of the states lies in shells that aren't named, such as most elements' outer s, or in no orbital, as between the atoms. Most metals' empty p shells aren't projected on, so their neighbours' counts and shares take in part of that weight.", "These states are calculated without spin–orbit coupling, which would split Ir 5d and Ta 5d.", "The remaining notes are on the crystal's structure and ground state.", "r²SCAN can give a metal moments that are too large, or that the real one lacks, and can choose the wrong order."], "structure": {"cell": {"a": 3.692, "b": 3.882, "c": 3.876}, "sites": [["Ta", "1a", 0, 0, 0], ["Ni", "1g", 0, 0.5, 0.5], ["Rh", "1f", 0.5, 0.5, 0], ["Ir", "1d", 0.5, 0, 0.5]], "relaxed_in": "r²SCAN", "starting_structure": "a calculated one from the Alexandria database"}, "values": {"filled_shells": {"Ta 5d": {"electrons_per_atom": 3.8, "centre_eV": -3.77, "lower_mark_eV": -6.0, "upper_mark_eV": -1.3}, "Ni 3d": {"electrons_per_atom": 8.7, "centre_eV": -2.19, "lower_mark_eV": -4.2, "upper_mark_eV": -0.9}, "Rh 4d": {"electrons_per_atom": 8.3, "centre_eV": -3.3, "lower_mark_eV": -5.6, "upper_mark_eV": -1.0}, "Ir 5d": {"electrons_per_atom": 8.0, "centre_eV": -3.51, "lower_mark_eV": -5.7, "upper_mark_eV": -1.0}}, "states_at_the_fermi_level_per_eV_per_atom": 0.36, "mean_states_per_eV_per_atom_in_ranges_from_the_fermi_level": {"−1.5 to 0 eV": 0.99, "−0.3 to 0 eV": 0.47, "0 to 0.3 eV": 0.43, "0 to 1.5 eV": 0.58}, "shares_at_the_fermi_level_percent": {"Ni 3d": 33, "Rh 4d": 26, "Ir 5d": 25, "Ta 5d": 9, "the rest": 8}, "states_at_the_fermi_level_per_eV_per_atom_of_its_element": {"Ta 5d": 0.13, "Ni 3d": 0.47, "Rh 4d": 0.37, "Ir 5d": 0.36}}, "ground_state": {"method": "r²SCAN", "program": "our DFT code", "energy_above_hull_meV_per_atom": 17, "magnetic_order": "ferromagnetic"}, "notes_on_the_results": {"notes": ["Within 1.5 eV of the Fermi level the density of states, per eV and atom and averaged over about 0.1 eV, is highest (1.81) at −1.40 eV. Within 1.5 eV of the Fermi level it is lowest (0.22) at +0.60 eV."]}, "run_times": {"this_property": ["Our DFT code, r²SCAN single point with density of states (4 atoms, 810 k-points, 5,202-point k-mesh for the density of states, spin-polarised): 28 s on 16 vCPUs (AMD EPYC)."]}}